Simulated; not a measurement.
{"formula": "NaFe3(CO3)4", "space_group": "R32", "property": "band gap", "method": {"name": "HSE06, without phonons or spin–orbit coupling", "program": "dft", "known_error": "In our tests HSE06 left no gap in two magnets that are measured to have one of about 1 eV or more."}, "notes": ["The calculation keeps the crystal's symmetry, so it could miss a gap that needs orbitals or charges to order, or atoms to pair.", "The remaining notes are on the crystal's structure and ground state.", "r²SCAN+U can choose the wrong magnetic order, or give one to a crystal that really has none."], "caution": "Some of these results are doubtful; see the notes after them.", "structure": {"cell": {"a": 9.534, "c": 7.857}, "sites": [["Na", "3a", 0, 0, 0], ["Fe", "9d", 0.5407, 0, 0], ["C", "3b", 0, 0, 0.5], ["C", "9e", 0.4566, 0, 0.5], ["O", "9e", 0.5932, 0, 0.5], ["O", "9e", 0.8655, 0, 0.5], ["O", "18f", 0.0071, 0.206, 0.1879]], "relaxed_in": "r²SCAN+U (U = 2.5 eV on Fe)", "starting_structure": "a calculated one from the Alexandria database"}, "values": {"band_gap_eV": 0.0, "sizes_of_the_largest_moments_within_atomic_spheres_μB": {"Fe": 3.72}}, "ground_state": {"method": "r²SCAN+U", "program": "dft", "energy_above_hull_meV_per_atom": 29, "band_gap_eV": 0.0, "magnetic_order": "antiferromagnetic", "kind_of_order_is_decided_in_this_method": false}, "notes_on_the_results": {"notes": ["The bands touch, cross or nearly do, so any gap is under 0.05 eV.", "The band edges aren't followed once the gap has closed, so how far the bands overlap or have crossed is unknown.", "HSE06's state is the lower of two that were found with the d or f orbitals filled differently, by 2 meV per atom.", "The remaining notes are on the crystal's structure and ground state.", "The magnetic order is undecided, since the lowest states are too close to rank with confidence.", "The ground state's Fermi level lies about 0.2 eV above a gap of about 1.1 eV, with 4 electrons between them for every 40 atoms, and less than 0.1 eV below a gap of about 2.1 eV, with 2 holes between them for every 40 atoms. A functional without exact exchange, or a high symmetry, can spread out a carrier that the real crystal traps.", "The crystal comes out as a metal with its U, which suits insulators: a U favours moments, and an order of charges or orbitals that would open a gap can be missed."]}, "run_times": {"this_property": ["HSE06 single point with band energies, 2 runs (40 atoms, 40 k-points, bands at 9 k-points, spin-polarised): 5.0 to 5.5 min each on 32 vCPUs (Intel Xeon).", "PBEsol+U single point, 2 runs (40 atoms, 6 k-points, spin-polarised): 24 to 28 s each on 4 vCPUs (Intel Xeon).", "PBEsol+U search for the lowest filling of the orbitals (40 atoms, 6 k-points, spin-polarised, light settings): 5.8 min on 4 vCPUs (Intel Xeon).", "Together these used 6.1 vCPU-hours."]}}